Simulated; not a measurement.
{"formula": "Ce7Ni3", "space_group": "P6_3mc", "property": "the elastic constants, and the bulk, shear and Young's moduli", "method": {"name": "small strains, starting from the crystal as relaxed in r²SCAN+rVV10", "program": "our DFT code", "run_in": "r²SCAN+rVV10", "as_run": ["Our DFT code strained the relaxed crystal, in r²SCAN+rVV10."], "in_general": "The cell is strained slightly along each independent direction, its atoms are relaxed, and the elastic constants are read from the stresses, in the ground state's own method and magnetic order. The moduli are Hill's means for a dense polycrystal at 0 K. They say how a perfect crystal gives at first, and nothing of when it yields or breaks. Our DFT code, VASP or ABINIT gives the forces and stresses, and our own scripts fit the constants to them. Outside our DFT code they also relax the atoms, and they correct VASP's stress for its cutoff."}, "notes": ["Our DFT code strained the relaxed crystal, in r²SCAN+rVV10."], "caution": "Some of these results are doubtful; see the notes after them.", "structure": {"cell": {"a": 9.372, "c": 5.924}, "sites": [["Ce", "2b", "1/3", "2/3", 0], ["Ce", "6c", 0.1303, 0.8697, 0.1732], ["Ce", "6c", 0.459, 0.541, 0.4414], ["Ni", "6c", 0.1859, 0.8141, 0.7137]], "relaxed_in": "r²SCAN+rVV10", "starting_structure": "a measured one from the Crystallography Open Database"}, "values": {"bulk_modulus_in_GPa": null, "shear_modulus_in_GPa": null, "Young's_modulus_in_GPa": null}, "notes_on_the_results": {"notes": ["Stiffness: no reliable result. A strained cell lies 0.6 meV per atom lower than it would if its stress were linear in the strain, so the stresses give no reliable elastic constants. That can happen where a strain lets an open shell's orbitals or spins settle into another state, or where the crystal is near an instability.", "A linear fit to the stresses all the same gives, in GPa, C₁₁ = 51.6, C₁₂ = 38.2, C₁₃ = 30.3, C₃₃ = 73.2, C₄₄ = 13.0 (atoms relaxed under strains of about 2%, x along a and y in the plane of a and b, averaged over magnetic domains). Hill's mean of those gives a bulk modulus of 41.4 GPa and a shear modulus of 10.8 GPa. These numbers may be far off, and don't count as results."]}, "run_times": {"this_calculation": ["Our DFT code, r²SCAN+rVV10 relaxation in a fixed cell for the elastic constants, with its SCF unconverged, 4 runs (40 atoms, 100 k-points, spin-polarised): from 61 min to 8.3 h (1 step) on 16 vCPUs (Intel Xeon), summing to 12 h.", "Our DFT code, r²SCAN+rVV10 relaxation in a fixed cell for the elastic constants, 5 runs (40 atoms, 100 k-points, spin-polarised): from 87 min (7 steps) to 12 h (12 steps) on 16 vCPUs, summing to 41 h.", "Our DFT code, r²SCAN+rVV10 single point for the elastic constants (40 atoms, 100 k-points, spin-polarised): 9.6 min on 16 vCPUs (AMD EPYC).", "Together these used 849 vCPU-hours."]}}